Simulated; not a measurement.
{"formula": "MnNbO4", "space_group": "C2/m", "property": "magnetic ordering temperature, exchange couplings and magnons", "method": {"name": "r²SCAN+U (U = 1.7 eV on Mn) fit to collinear orders' energies, with a classical Monte Carlo", "program": "The DFT code and UppASD 6.0.2", "known_error": "On oxides and fluorides with a U it was mostly too low, and came within a quarter of the measured ordering temperature for 7 of 9 in our first test but only 1 of 11 in a second, where it gave 0.1 to 2 times the measured one, and it was far too high for a ferromagnetic iodide."}, "notes": ["The couplings are from the energies of collinear orders, with the relaxed crystal held. 19 runs were made, in cells of up to 24 atoms. The k-meshes have 60 to 120 points.", "The magnons are from linear spin-wave theory without anisotropy.", "The Curie–Weiss temperature is much rougher than an ordering temperature, and can have the wrong sign where couplings compete.", "A coupling's neighbours are the number of such pairs that an atom of its first site has, on average.", "With the same couplings, quantum spins S would have mean-field and Curie–Weiss temperatures (S + 1)/S times as large as these classical ones.", "With a U the couplings and magnons may still be too strong. Classical spins order too low, which can hide that in the temperature.", "The remaining notes are on the crystal's structure and ground state.", "In our tests on oxides, the gap in r²SCAN with a U missed measured ones by 0.5 eV on average, and was about as often too wide as too narrow.", "r²SCAN+U can choose the wrong magnetic order, or give one to a crystal that really has none."], "caution": "The crystal's structure or ground state is in some doubt; see the notes after the results.", "values": {"neel_temperature_K": 54, "mean_field_temperature_K": 119, "curie_weiss_temperature_K": 102, "model_keeps_the_order": true, "magnon_bandwidth_meV": 30, "fastest_magnon_speed_km_per_s": 2.3, "slowest_magnon_speed_km_per_s": 0.61, "mean_spins_with_what_they_induce_μB": {"Mn": 4.0}, "chief_couplings": [{"pair": "Mn–Mn", "distance_Å": 3.23, "neighbours": 2, "spins": "parallel", "J_meV": 0.17}, {"pair": "Mn–Mn", "distance_Å": 3.86, "neighbours": 2, "spins": "parallel", "J_meV": 13.3}, {"pair": "Mn–Mn", "distance_Å": 5.12, "neighbours": 2, "spins": "opposed", "J_meV": -0.36}, {"pair": "Mn–Mn", "distance_Å": 5.45, "neighbours": 1, "spins": "parallel", "J_meV": 1.7}, {"pair": "Mn–Mn", "distance_Å": 6.16, "neighbours": 1, "spins": "opposed", "J_meV": -0.8}, {"pair": "Mn–Mn", "distance_Å": 6.33, "neighbours": 4, "spins": "opposed", "J_meV": -0.05}, {"pair": "Mn–Mn", "distance_Å": 6.68, "neighbours": 2, "spins": "parallel", "J_meV": -0.06}, {"pair": "Mn–Mn", "distance_Å": 6.93, "neighbours": 2, "spins": "opposed", "J_meV": -0.27}]}, "measured": ["Measured on MnNbO4 (rutile, P42/mnm): Curie-Weiss temperature -60 K (fit 78 to 295 K, magnetic susceptibility)."], "structure": {"cell": {"a": 12.058, "b": 3.858, "c": 6.93, "beta": 106.65}, "sites": [["Mn", "4i", 0.2007, 0, 0.3075], ["Nb", "4i", 0.105, 0, 0.7319], ["O", "4i", 0.0584, 0, 0.3711], ["O", "4i", 0.1314, 0, 0.9955], ["O", "4i", 0.266, 0, 0.6647], ["O", "4i", 0.36, 0, 0.2982]], "relaxed_in": "r²SCAN+U (U = 1.7 eV on Mn)", "starting_structure": "a calculated one from the Alexandria database"}, "ground_state": {"method": "r²SCAN+U", "program": "dft", "energy_above_hull_meV_per_atom": 27, "magnetic_order": "antiferromagnetic"}, "notes_on_the_results": {"notes": ["They are fitted to E = −Σ J e·e over pairs of unit vectors, so a positive J favours parallel spins. There are 9 couplings, out to 6.9 Å, which take in those of longer bonds. Of the couplings, 1 is too small to tell from none, and taken as none. The fit has no separate term for one bond within that reach. The fit misses the energies by 0.09 meV per spin, where those energies span 30 meV per spin.", "All of one atom's couplings add up to: Mn +30.8 meV. In such a sum each counts as positive where it favours this order. In the model, parallel spins lie 2.2 meV per spin above this order, with the structure held.", "In the model this order is stable against every small turn, so no spiral, canting or other order lies lower.", "The remaining notes are on the crystal's structure and ground state.", "Another structure of this formula, one built by analogy in space group Cmmm, lies 7 meV per atom below the crystal."]}, "run_times": {"this_property": ["r²SCAN+U single point, 17 runs (24 atoms, spin-polarised): from 12 s (60 k-points) to 45 s (72 k-points) on 16 vCPUs (AMD EPYC), summing to 5.7 min.", "r²SCAN+U single point, 2 runs (12 atoms, 120 k-points, spin-polarised): 20 to 29 s each on 4 vCPUs (AMD EPYC).", "UppASD, classical Heisenberg Monte Carlo temperature scan with the model's ground state and spin waves (4 spins and 32 couplings per cell, supercells of some thousands of spins): 17 s on 16 vCPUs (AMD EPYC).", "Together these used 98 vCPU-minutes."]}}